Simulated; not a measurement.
{"subject": "A step of wet etching: the Si–N bond of Si(OSi(OH)₃)(OH)₂–NHSiH₃, attacked in water by HF with HCl, with 3 further water molecules", "context": "The cluster is a free molecule that stands for one site of nitride with silica on it, with no lattice to hold it. The etchant is met in HF–HCl cleans. Clusters and etchants are crossed systematically, so this needn't be a workable etch, and one step's rate isn't a film's etch rate.", "cluster_smiles": "O[Si](O)(O)O[Si:1](O)(O)[NH:2][SiH3]", "etchant_smiles": "[FH:3].Cl", "numbered_atoms": "1 is the centre, 2 leaves it, and 3 or an atom like it attacks. Protons on N, O, S and halogens are free to move, so the names are of the starting forms.", "total_charge": 0, "method": {"search": "A learned potential (OrbMol-v2), with a correction for the solvent that we fitted to DFT, searched at random for the complexes, intermediates and saddles, with protons passing directly or by way of the other molecules. It kept only paths on which the named etchant breaks the named bond, though a water may bind the centre too, and which leave the cluster's other bonds whole. So an attack by another of the molecules, on another bond or on a capping group may be faster. Most of that search ran on a quicker network that we taught to copy the potential, which then refined the lowest. All structures are closed shells, so no path by way of radicals, or of the solid's own electrons and holes, was searched.", "structures_and_vibrations": "B3LYP-D4 in PySCF, in a C-PCM continuum of water with SMD's radii (but at least 2 Å for metals), then converged the lowest candidates, followed each saddle downhill to both its ends by relaxations in short steps, and gave the vibrations, by differences of its forces. Its basis is def2-SVP on H to F, and def2-TZVP on heavier atoms without the main groups' f functions, with diffuse functions on N, chalcogens and halogens. Every structure, vibration and energy here is from DFT or beyond. ", "energies": "Final energies are single points by PySCF, in the def2-TZVPD basis with density fitting, in SMD's continuum of water at 25 °C, with SMD18's radii for Br and I and at least 2 Å for each metal. Elements past Kr have def2's scalar-relativistic core potentials, and there is no other relativity, no spin–orbit coupling and no counterpoise correction. The second continuum is C-PCM, with 1.2 times the van der Waals radii (1.32 Å for H, and at least 2.4 Å for metals) and no surface tensions. The values in a vacuum are on the same structures. There most ions with two or more negative charges don't bind their last electrons, which only the basis holds in. CCSD(T) is a composite estimate of its basis limit in a vacuum, with ωB97M-V's solvation energy added: Hartree–Fock in quadruple zeta, MP2's correlation extrapolated from triple and quadruple zeta (both by PySCF), and Psi4's DLPNO-CCSD(T) less its local MP2 in triple zeta, with its normal cut-offs, but for a tight one on pairs and looser ones on triples. The bases are jun-cc-pV(n+d)Z for H, B to F and Al to Cl, cc-pwCVnZ for the d block, and aug-cc-pwCVnZ less its highest diffuse shell for the heavier p block, with core potentials from Cu on. The d block's outer cores and the heavier p block's d shells are correlated, and other cores are frozen. On 14 small reactions of ours, the local approximation was 0.014 eV (0.6% of their mean size) from canonical CCSD(T) on average, and at most 0.04 eV (3%), and bound every complex a little too weakly.", "charges_and_bond_orders": "Charges, Wiberg's bond orders (both in intrinsic atomic orbitals) and frontier levels are ωB97M-V's in SMD. Atoms are numbered by their lines in that point's own structure, and angles are in degrees.", "free_energies": "A free energy adds to each method's energy the zero-point and thermal terms of a rigid rotor and harmonic oscillator, with Grimme's free-rotor entropy for soft modes, at 1 mol/L. Each state is the lowest arrangement that was found for it, with no symmetry number or entropy of conformers, so values are for one bond. Changes of conformer and of hydrogen bonds, the moves of protons away from an intermediate's centre or within the reactants' and products' complexes, and a metal's uptake of water are all taken to be fast.", "barriers_and_rates": "The barrier is the largest rise in free energy along the path, from the separate reactants, their complex, or any intermediate that is reached before that rise's top. B3LYP-D4, with estimated thermal terms, judges which minima off the path are so reached. But where such a minimum seemed deep enough to raise the barrier, and its way in lay within about 30 kJ/mol of that top, ωB97M-V at 25 °C settles it for all methods. Every method's barrier is along the path that is lowest by ωB97M-V, which needn't be its own lowest. Rates are Eyring's, with no tunnelling or recrossing. The continuum is that of pure water at 25 °C at every temperature, which is a rough stand-in for a hot or concentrated bath, and its own entropy is counted in the energy. Bringing molecules together costs a gas's entropy here, so a barrier from the separate reactants probably grows too fast with temperature, by roughly 15 kJ/mol in 100 K, and these rates give no reliable activation energy."}, "known_errors": "These calculations missed their check against measurements, in every method. On 31 measured rates of molecules in water, ωB97M-V's barriers are 13 kJ/mol (17%) off on average, which is over a hundredfold in rate. It orders 49 of 53 clearly different pairs of molecules' rates rightly, but its differences are about as far off as the measured ones are large. Against 19 etch rates of Si, Ge and their compounds, each taken as one site's barrier, it's 27 kJ/mol (30%) off, and orders only 16 of 21 clear pairs rightly, so it doesn't predict selectivities. Its 22 activation energies are 30 kJ/mol (51%) too low on average. No molecule tested an oxidation, fluoride's attack on Si, or any bond of Si or Ge but Si–O, and nothing tested HfO₂, ZrO₂, a low-k film or any III–V compound but AlN. For Si–N bonds, ωB97M-V's barriers are 38 kJ/mol (40%) too low on average against six etch rates of silicon nitride, and they wrongly make it faster than silica in dilute HF. In our own tests, three new searches in place of the one, with an earlier and less thorough way of following them up, moved 102 barriers by 4 kJ/mol (6%) on average, 13 of them by over 10, and by at most 26. Converging and vibrating the structures again in a triple-zeta basis on every atom moved 21 smaller cases' barriers by 1.2 kJ/mol (1.4%) on average, and by at most 4. The forces leave out the grid's response. Adding it, on a finer grid, moved 34 structures' free energies by 0.3 kJ/mol on average (0.4% of a typical barrier), and by at most 3.", "separate_reactants": {"about": "The zero of every level is the cluster alone at 1 mol/L, and the etchant together with its waters at 1 mol/L, each in the continuum. That leaves out the coming together of Cl⁻, H₃O⁺ and HF from a dilute bath, whose free energy is +45 kJ/mol by ωB97M-V at 1 mol/L, from three waters round each.", "cluster": {"centre": "Si6", "centre's_charge": 1.92, "centre's_neighbours": [{"atoms": "Si6–N9", "group": "NH(Si), which leaves", "length_ang": 1.702, "bond_order": 0.79, "charge": -1.21, "hydrogen_bonds_accepted": 0}, {"atoms": "Si6–O5", "group": "O(Si)", "length_ang": 1.635, "bond_order": 0.68, "charge": -1.02, "hydrogen_bonds_accepted": 0, "angle_from_the_leaving_atom": 104}, {"atoms": "Si6–O7", "group": "OH", "length_ang": 1.637, "bond_order": 0.76, "charge": -0.91, "hydrogen_bonds_accepted": 0, "angle_from_the_leaving_atom": 115}, {"atoms": "Si6–O8", "group": "OH", "length_ang": 1.64, "bond_order": 0.75, "charge": -0.91, "hydrogen_bonds_accepted": 0, "angle_from_the_leaving_atom": 115}], "highest_filled_eV": -9.941, "lowest_empty_eV": 0.56, "imaginary_modes_counted_as_real_per_cm": ["16i"]}, "etchant_with_its_waters": {"molecules": "Cl⁻ + HF + H₃O⁺ + 2 H₂O", "highest_filled_eV": -9.801, "imaginary_modes_counted_as_real_per_cm": ["38i"]}}, "mechanism": "associative: the centre takes a new group, and the bond breaks afterwards", "lowest_path_found": [{"point": "the reactants' complex", "molecules": "Si₃H₁₀NO₆⁺ + HF + Cl⁻ + 3 H₂O", "free_energy_at_25_C_kJ_per_mol": {"ωB97M-V": -2.2, "PBE0-D3(BJ)": -6.4, "r²SCAN-D4": -5.0, "LC-ωPBE-D3(BJ)": 0.1, "ωB97M-V in C-PCM": -9.2}, "energy_without_thermal_terms_by_ωB97M-V_kJ_per_mol": -80.2, "centre": "Si6", "centre's_charge": 1.93, "centre's_neighbours": [{"atoms": "Si6–N9", "group": "NH₂(Si), which leaves", "length_ang": 1.831, "bond_order": 0.54, "charge": -0.98, "hydrogen_bonds_accepted": 0}, {"atoms": "Si6–O5", "group": "O(Si)", "length_ang": 1.61, "bond_order": 0.75, "charge": -1.01, "hydrogen_bonds_accepted": 0, "angle_from_the_leaving_atom": 105}, {"atoms": "Si6–O7", "group": "OH", "length_ang": 1.603, "bond_order": 0.84, "charge": -0.92, "hydrogen_bonds_accepted": 0, "angle_from_the_leaving_atom": 108}, {"atoms": "Si6–O8", "group": "OH", "length_ang": 1.613, "bond_order": 0.81, "charge": -0.91, "hydrogen_bonds_accepted": 0, "angle_from_the_leaving_atom": 106}]}, {"point": "saddle 1", "what": "Between the two ends of its descents, Si6–F11 forms and H28 moves from F11 to O13.", "unstable_mode_per_cm": "234i", "that_mode_mostly_changes": ["Si6–F11", "F11–H28", "O13–H28"], "free_energy_at_25_C_kJ_per_mol": {"ωB97M-V": 11.1, "PBE0-D3(BJ)": 14.6, "r²SCAN-D4": 9.8, "LC-ωPBE-D3(BJ)": 17.2, "ωB97M-V in C-PCM": 5.9}, "energy_without_thermal_terms_by_ωB97M-V_kJ_per_mol": -73.6, "centre": "Si6", "centre's_charge": 1.9, "centre's_neighbours": [{"atoms": "Si6–N9", "group": "NH₂(Si), which leaves", "length_ang": 1.862, "bond_order": 0.51, "charge": -0.95, "hydrogen_bonds_accepted": 0}, {"atoms": "Si6–O5", "group": "O(Si)", "length_ang": 1.612, "bond_order": 0.72, "charge": -1.01, "hydrogen_bonds_accepted": 0, "angle_from_the_leaving_atom": 98}, {"atoms": "Si6–O7", "group": "OH", "length_ang": 1.63, "bond_order": 0.77, "charge": -0.9, "hydrogen_bonds_accepted": 0, "angle_from_the_leaving_atom": 95}, {"atoms": "Si6–O8", "group": "OH", "length_ang": 1.613, "bond_order": 0.81, "charge": -0.91, "hydrogen_bonds_accepted": 0, "angle_from_the_leaving_atom": 97}, {"atoms": "Si6–F11", "group": "F", "length_ang": 2.312, "bond_order": 0.18, "charge": -0.6, "hydrogen_bonds_accepted": 1, "angle_from_the_leaving_atom": 175}], "other_changing_bonds": [{"atoms": "F11–H28", "length_ang": 1.178, "bond_order": 0.37}, {"atoms": "O13–H28", "length_ang": 1.174, "bond_order": 0.45}]}, {"point": "intermediate 1", "what": "an adduct", "molecules": "Si₃H₁₀NO₆F + Cl⁻ + H₃O⁺ + 2 H₂O", "free_energy_at_25_C_kJ_per_mol": {"ωB97M-V": -32.8, "PBE0-D3(BJ)": -28.8, "r²SCAN-D4": -32.6, "LC-ωPBE-D3(BJ)": -29.3, "ωB97M-V in C-PCM": -35.7}, "energy_without_thermal_terms_by_ωB97M-V_kJ_per_mol": -127.1, "centre": "Si6", "centre's_charge": 1.91, "centre's_neighbours": [{"atoms": "Si6–N9", "group": "NH₂(Si), which leaves", "length_ang": 1.967, "bond_order": 0.42, "charge": -0.94, "hydrogen_bonds_accepted": 0}, {"atoms": "Si6–O5", "group": "O(Si)", "length_ang": 1.641, "bond_order": 0.67, "charge": -1.02, "hydrogen_bonds_accepted": 0, "angle_from_the_leaving_atom": 90}, {"atoms": "Si6–O7", "group": "OH", "length_ang": 1.673, "bond_order": 0.7, "charge": -0.88, "hydrogen_bonds_accepted": 1, "angle_from_the_leaving_atom": 87}, {"atoms": "Si6–O8", "group": "OH", "length_ang": 1.66, "bond_order": 0.73, "charge": -0.9, "hydrogen_bonds_accepted": 0, "angle_from_the_leaving_atom": 86}, {"atoms": "Si6–F11", "group": "F", "length_ang": 1.726, "bond_order": 0.49, "charge": -0.61, "hydrogen_bonds_accepted": 1, "angle_from_the_leaving_atom": 177}]}, {"point": "saddle 2", "what": "Between the two ends of its descents, Si6–N9 breaks.", "unstable_mode_per_cm": "137i", "that_mode_mostly_changes": ["Si6–N9"], "free_energy_at_25_C_kJ_per_mol": {"ωB97M-V": -11.9, "PBE0-D3(BJ)": -4.5, "r²SCAN-D4": -10.3, "LC-ωPBE-D3(BJ)": -1.9, "ωB97M-V in C-PCM": -13.0}, "energy_without_thermal_terms_by_ωB97M-V_kJ_per_mol": -99.7, "centre": "Si6", "centre's_charge": 1.95, "centre's_neighbours": [{"atoms": "Si6–N9", "group": "NH₂(Si), which leaves", "length_ang": 2.473, "bond_order": 0.18, "charge": -0.98, "hydrogen_bonds_accepted": 0}, {"atoms": "Si6–O5", "group": "O(Si)", "length_ang": 1.619, "bond_order": 0.7, "charge": -1.01, "hydrogen_bonds_accepted": 0, "angle_from_the_leaving_atom": 83}, {"atoms": "Si6–O7", "group": "OH", "length_ang": 1.624, "bond_order": 0.78, "charge": -0.93, "hydrogen_bonds_accepted": 0, "angle_from_the_leaving_atom": 84}, {"atoms": "Si6–O8", "group": "OH", "length_ang": 1.64, "bond_order": 0.76, "charge": -0.89, "hydrogen_bonds_accepted": 0, "angle_from_the_leaving_atom": 78}, {"atoms": "Si6–F11", "group": "F", "length_ang": 1.672, "bond_order": 0.54, "charge": -0.59, "hydrogen_bonds_accepted": 1, "angle_from_the_leaving_atom": 176}]}, {"point": "the products' complex", "molecules": "Si₂H₅O₆F + SiH₆N⁺ + Cl⁻ + 3 H₂O", "free_energy_at_25_C_kJ_per_mol": {"ωB97M-V": -76.3, "PBE0-D3(BJ)": -73.6, "r²SCAN-D4": -77.3, "LC-ωPBE-D3(BJ)": -66.4, "ωB97M-V in C-PCM": -85.6}, "energy_without_thermal_terms_by_ωB97M-V_kJ_per_mol": -162.4, "centre": "Si6", "centre's_charge": 2.0, "centre's_neighbours": [{"atoms": "Si6–N9", "group": "NH₃(Si), which leaves", "length_ang": 3.961, "bond_order": 0, "charge": -0.78, "hydrogen_bonds_accepted": 0}, {"atoms": "Si6–O5", "group": "O(Si)", "length_ang": 1.618, "bond_order": 0.73, "charge": -1.02, "hydrogen_bonds_accepted": 0}, {"atoms": "Si6–O7", "group": "OH", "length_ang": 1.625, "bond_order": 0.76, "charge": -0.91, "hydrogen_bonds_accepted": 1}, {"atoms": "Si6–O8", "group": "OH", "length_ang": 1.622, "bond_order": 0.78, "charge": -0.92, "hydrogen_bonds_accepted": 1}, {"atoms": "Si6–F11", "group": "F", "length_ang": 1.601, "bond_order": 0.64, "charge": -0.58, "hydrogen_bonds_accepted": 0}], "imaginary_modes_counted_as_real_per_cm": ["30i"]}], "barrier": {"at_25_C_kJ_per_mol": {"ωB97M-V": 20.9, "PBE0-D3(BJ)": 24.3, "r²SCAN-D4": 22.3, "LC-ωPBE-D3(BJ)": 27.5, "ωB97M-V in C-PCM": 22.7}, "range_over_the_methods_kJ_per_mol": 6.6, "that_range_as_percent_of_ωB97M-V's_barrier": 32, "by_ωB97M-V_it_runs": "from intermediate 1 to saddle 2", "its_parts_by_ωB97M-V_kJ_per_mol": {"energy_in_a_vacuum": 30.9, "the_continuum": -3.5, "zero_point_energy": -6.4, "thermal_enthalpy": 0.2, "minus_T_times_entropy": -0.2}, "the_same_rise_by_the_structures'_B3LYP-D4_kJ_per_mol": 16.9}, "rates": [{"celsius": 25, "barrier_by_ωB97M-V_kJ_per_mol": 20.9, "log10_of_the_rate_per_second_with_1_mol_per_L_of_etchant_with_its_parts_together": {"ωB97M-V": 9.1, "PBE0-D3(BJ)": 8.5, "r²SCAN-D4": 8.9, "LC-ωPBE-D3(BJ)": 8.0, "ωB97M-V in C-PCM": 8.8}}, {"celsius": 80, "barrier_by_ωB97M-V_kJ_per_mol": 23.4, "log10_of_the_rate_per_second_with_1_mol_per_L_of_etchant_with_its_parts_together": {"ωB97M-V": 9.4, "PBE0-D3(BJ)": 8.9, "r²SCAN-D4": 9.6, "LC-ωPBE-D3(BJ)": 8.5, "ωB97M-V in C-PCM": 9.5}}], "net_reaction": {"about": "That bond's reaction with the neutral reagent, between separate molecules in the continuum with no explicit water, each at 1 mol/L but for water, which is pure. Against eight measured equilibria, ωB97M-V's net reactions are 28 kJ/mol (109%) too favourable for the four in which HF replaces a borate's OH, and 6 (47%) off on average for the rest. Against the NBS tables (Wagman et al., J. Phys. Chem. Ref. Data 11, Suppl. 2, 1982), ωB97M-V in SMD hydrates a lone HF 14 kJ/mol (43%) too weakly, and a water 4 kJ/mol (16%) too strongly, which by itself makes the side with HF too high.", "smiles": "F + O[Si](O)(O)O[Si](O)(O)N[SiH3] >> N[SiH3] + O[Si](O)(O)O[Si](O)(O)F", "free_energy_at_25_C_kJ_per_mol": {"ωB97M-V": -68.6, "PBE0-D3(BJ)": -64.0, "r²SCAN-D4": -74.2, "LC-ωPBE-D3(BJ)": -61.9, "CCSD(T)": -69.9, "ωB97M-V in C-PCM": -72.2}, "energy_without_thermal_terms_by_ωB97M-V_kJ_per_mol": -58.9}, "starts_in_the_search": 10993, "series": ["Si(OH)₂R–NHSiH₃, in which what changes is the group R on the centre", "Si(OSi(OH)₃)(OH)₂–NHSiH₃ with each etchant"], "structures_ang": {"the separate cluster": ["O -2.575 -1.842 -0.080", "Si -1.360 -1.075 -0.852", "O -0.640 -1.980 -2.007", "O -1.985 0.238 -1.595", "O -0.277 -0.688 0.290", "Si 0.190 0.273 1.528", "O 0.645 -0.624 2.820", "O -1.072 1.108 2.158", "N 1.421 1.245 0.867", "Si 2.025 1.239 -0.762", "H -3.312 -2.202 -0.596", "H -0.121 -2.755 -1.745", "H -1.404 0.783 -2.149", "H 1.427 -1.189 2.734", "H -1.462 1.815 1.622", "H 1.875 1.906 1.500", "H 2.972 2.371 -0.892", "H 2.731 -0.025 -1.098", "H 0.921 1.402 -1.743"], "the reactants' complex": ["O -2.204 -2.804 0.157", "Si -0.680 -2.304 0.413", "O 0.346 -3.562 0.401", "O -0.515 -1.504 1.841", "O -0.196 -1.308 -0.787", "Si -0.213 0.045 -1.660", "O 0.991 0.160 -2.711", "O -1.606 0.333 -2.420", "N -0.006 1.387 -0.431", "Si -0.287 3.121 -0.965", "F 2.536 0.835 0.697", "Cl -3.932 -0.330 -0.539", "O 1.982 -0.686 2.423", "O 3.405 -0.166 -1.710", "O -1.934 0.777 1.590", "H -2.872 -2.105 -0.059", "H 0.233 -4.286 1.034", "H -1.065 -0.684 1.941", "H 1.934 0.007 -2.396", "H -2.444 0.154 -1.915", "H 0.946 1.297 -0.011", "H 0.289 3.964 0.098", "H 0.407 3.283 -2.256", "H -1.747 3.271 -1.080", "H 3.665 -1.098 -1.643", "H -0.659 1.212 0.374", "H 1.047 -0.998 2.277", "H 2.292 0.153 1.496", "H 1.994 -0.253 3.293", "H 3.246 0.124 -0.787", "H -2.213 1.400 2.278", "H -2.738 0.563 1.057"], "saddle 1": ["O -2.007 -1.957 0.368", "Si -0.401 -1.871 0.616", "O 0.271 -3.346 0.464", "O -0.037 -1.286 2.108", "O 0.297 -0.939 -0.511", "Si 0.807 0.357 -1.322", "O 1.799 0.084 -2.587", "O 0.825 1.791 -0.584", "N -0.714 0.643 -2.358", "Si -1.224 -0.631 -3.560", "F 2.785 -0.049 -0.197", "Cl -3.003 0.915 -0.132", "O 2.408 -0.082 2.122", "O 1.080 2.188 2.078", "O -1.343 1.047 2.526", "H -2.469 -1.095 0.207", "H 0.018 -4.050 1.080", "H -0.541 -0.475 2.388", "H 2.719 -0.124 -2.361", "H 1.031 1.933 0.373", "H -0.620 1.545 -2.847", "H -2.656 -0.398 -3.828", "H -0.399 -0.428 -4.764", "H -0.989 -1.941 -2.927", "H 0.166 1.926 2.352", "H -1.498 0.801 -1.677", "H 1.608 -0.659 2.240", "H 2.634 -0.091 0.971", "H 2.040 0.838 2.270", "H 1.257 3.061 2.459", "H -1.914 1.178 3.299", "H -1.934 1.117 1.736"], "intermediate 1": ["O 1.019 -2.648 -1.903", "Si 0.338 -1.981 -0.579", "O -1.247 -2.446 -0.583", "O 1.140 -2.521 0.730", "O 0.271 -0.381 -0.639", "Si 0.568 1.233 -0.640", "O -0.442 2.195 0.284", "O 1.931 1.825 -1.379", "N 1.680 1.041 0.971", "Si 3.331 0.339 0.746", "F -0.392 1.487 -2.053", "Cl 0.320 -0.983 3.228", "O -3.074 -0.679 0.091", "O -3.035 0.826 -1.985", "O -2.025 0.638 1.969", "H 1.983 -2.624 -2.001", "H -1.473 -3.382 -0.469", "H 0.894 -2.114 1.602", "H -1.145 2.635 -0.219", "H 1.829 2.065 -2.312", "H 1.166 0.488 1.684", "H 4.257 1.458 0.486", "H 3.298 -0.620 -0.372", "H 3.690 -0.349 2.005", "H -2.100 1.112 -2.083", "H 1.775 1.974 1.390", "H -2.421 -1.405 -0.148", "H -2.653 -0.147 0.893", "H -3.549 1.644 -1.895", "H -3.099 -0.047 -0.721", "H -1.482 1.294 1.475", "H -1.353 0.074 2.427"], "saddle 2": ["O 1.031 -2.564 -1.996", "Si 0.364 -1.877 -0.677", "O -1.204 -2.393 -0.609", "O 1.226 -2.320 0.623", "O 0.218 -0.281 -0.819", "Si 0.347 1.331 -0.895", "O -0.489 2.183 0.207", "O 1.709 2.014 -1.498", "N 1.941 0.976 0.962", "Si 3.468 0.283 0.445", "F -0.628 1.576 -2.231", "Cl 0.397 -1.076 3.268", "O -3.025 -0.666 0.151", "O -3.282 0.883 -1.856", "O -1.797 0.631 2.012", "H 1.986 -2.481 -2.139", "H -1.397 -3.330 -0.451", "H 0.959 -1.969 1.515", "H -0.932 1.691 0.941", "H 1.644 2.336 -2.411", "H 1.442 0.428 1.675", "H 4.395 1.395 0.137", "H 3.279 -0.549 -0.765", "H 4.066 -0.572 1.502", "H -2.387 1.208 -2.083", "H 2.043 1.922 1.336", "H -2.370 -1.375 -0.141", "H -2.579 -0.153 0.916", "H -3.803 1.677 -1.658", "H -3.145 -0.016 -0.645", "H -1.127 0.059 2.478", "H -2.348 1.027 2.706"], "the products' complex": ["O 2.270 1.700 1.523", "Si 2.842 0.812 0.281", "O 2.977 -0.746 0.717", "O 4.307 1.409 -0.123", "O 1.818 0.941 -0.997", "Si 0.273 1.015 -1.470", "O -0.348 -0.478 -1.625", "O -0.621 1.980 -0.520", "N -2.828 -1.196 -0.383", "Si -3.329 -2.838 -1.018", "F 0.235 1.699 -2.917", "Cl -1.358 -1.902 2.309", "O -0.574 1.139 1.981", "O 0.768 -2.194 0.072", "O 1.066 3.981 0.762", "H 1.922 2.607 1.302", "H 2.207 -1.343 0.535", "H 4.823 0.964 -0.812", "H 0.087 -1.201 -1.086", "H -0.725 1.663 0.430", "H -3.590 -0.504 -0.367", "H -3.842 -2.607 -2.381", "H -4.362 -3.330 -0.090", "H -2.098 -3.646 -0.997", "H -2.458 -1.291 0.597", "H -2.041 -0.793 -0.936", "H 0.393 1.200 2.104", "H -0.794 0.187 2.111", "H 0.117 -2.201 0.821", "H 0.892 -3.122 -0.182", "H 0.399 3.542 0.197", "H 1.570 4.551 0.162"]}, "run_times": ["search by a learned potential (OrbMol-v2) plus a model of solvation (32 atoms): 830 s on 32 vCPUs (AMD EPYC).", "convergence of saddles, with the descents to their ends, by B3LYP-D4 in C-PCM water, in PySCF, 2 runs (32 atoms): 1,045 to 1,115 s each on 16 vCPUs (AMD EPYC, Intel Xeon).", "relaxation of the lowest candidates by B3LYP-D4 in C-PCM water, in PySCF, 3 runs (32 atoms): 674 to 742 s each on 16 vCPUs (AMD EPYC, Intel Xeon).", "vibrations by B3LYP-D4 in C-PCM water, in PySCF, 5 runs (32 atoms): 977 to 1,269 s each on 32 vCPUs (AMD EPYC).", "search by a learned potential (OrbMol-v2) plus a model of solvation, 3 runs (13 to 19 atoms): 110 to 255 s each on 16 vCPUs (AMD EPYC, Intel Xeon).", "relaxation of the lowest candidates by B3LYP-D4 in C-PCM water, in PySCF, 2 runs (14 to 19 atoms): 283 to 333 s each on 8 vCPUs (AMD EPYC).", "vibrations by B3LYP-D4 in C-PCM water, in PySCF, 2 runs (14 to 19 atoms): 184 to 496 s each on 16 vCPUs (AMD EPYC).", "relaxation of the lowest candidates by B3LYP-D4 in C-PCM water, in PySCF, 3 runs (2 to 13 atoms): 12 to 258 s each on 4 vCPUs (AMD EPYC).", "vibrations by B3LYP-D4 in C-PCM water, in PySCF, 3 runs (2 to 13 atoms): 7 to 166 s each on 4 vCPUs (AMD EPYC).", "search by a learned potential (OrbMol-v2) plus a model of solvation, 2 runs (2 to 7 atoms): 11 to 22 s each on 4 vCPUs (AMD EPYC).", "def2-TZVPD single points in PySCF, in four functionals in SMD water, and in ωB97M-V also in C-PCM and a vacuum, 5 runs (32 atoms): 890 to 1,287 s each on 8 vCPUs (AMD EPYC, Intel Xeon).", "def2-TZVPD single points in PySCF, in four functionals in SMD water, and in ωB97M-V also in C-PCM and a vacuum, 5 runs (2 to 19 atoms): 11 to 468 s each on 4 vCPUs (AMD EPYC)."]}